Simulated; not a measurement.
{"property": "XPS core-level shifts at a defect", "host": "germanium", "formula": "Ge", "space_group": "Fd-3m", "defect": "S on a site of Ge next to a vacancy of Ge", "symbol": "S_Ge–v_Ge(0)", "charge": 0, "series": ["Core-level shifts of S in germanium", "Core-level shifts of the host's atoms around a guest on a site of Ge next to a vacancy of Ge in germanium"], "method": "Every value is calculated by DFT, and not measured, in the plane-wave PAW program VASP 6.6.1. The cell has 216 sites, on the measured lattice (at 298 K, doi:10.1107/S0021889875010965), with one mean-value k-point, a cutoff of 410 eV, a finer grid for the density than usual and the PAW files Ge_GW and S_GW. The Ge that gets a hole has Ge_d_GW instead, whose d shell is in the valence, both with the hole and without, but not in the relaxation or the table of atoms. The start is the lowest state of this charge in an earlier search of many sites, shapes and spins, in r²SCAN and HSE06. Its relaxation is in the meta-GGA r²SCAN, as a closed shell. That state's bonds, charges and core levels are used to choose at most three atoms, within 5.5 Å of the defect. On that structure, r²SCAN, the screened hybrid HSE06 and the GGA PBEsol give each one's binding energy as the difference of two total energies (ΔSCF), without and with a whole core hole. Its electron leaves the cell, the valence electrons relax, and the atoms and the other core electrons are held. The hole has no spin, and there is no spin–orbit coupling. Such an energy holds a constant of the PAW file, so only its shift is given, from a reference in the same supercell. Our own code aligns each cell with the perfect one by its far atoms' core levels, and takes out the potential of a charged defect's images, as Kumagai and Oba's point charges (Phys. Rev. B 89, 195205) in the crystal's calculated static permittivity. Bader charges are from critic2, with the smooth valence density summed in the whole density's basins, so they can differ from all-electron ones. The warm-ups start from neutral atoms' density, which in a charged cell draws a harmless warning from VASP's mixer (BRMIX).", "definitions": "A positive shift is to a higher binding energy. It's that between two peaks of one sample, with one Fermi level, in the limit of few defects. A defect that moves the Fermi level also moves all the peaks together, which isn't counted. A charged defect's own potential is counted, with no screening by free carriers or by a nearby defect of the other sign. The initial-state part is from the Kohn–Sham core level in the ground state, and the screening part is the rest, which is negative where the electrons screen the hole better than at the reference. The final state is the one that an SCF with a closed shell reached, and there are no satellites, widths or intensities. Few atoms lie beside a dilute defect, so a shift doesn't show that its peak could be seen. A small v is a vacancy.", "lab_check": "This method missed its lab check, whose mark was a mean miss of 25%. On 36 shifts of a host's atom with one or two known bonds changed, r²SCAN's mean miss was 0.63 eV, or 56% of the measured shifts' mean size (59% in HSE06 and 52% in PBEsol). Of the 34 that were measured at 0.3 eV or more, it gave 33 the right sign and 1 almost no shift, but it gave the smaller shift of Si–H in silicon the wrong sign. All are lines of O, C, Si, Ge or As, so no metal's line was checked, and none was measured at a lone defect in a bulk crystal. They are of the same bond at a surface, at an interface or in a film, where its strain, screening and charge differ. Our shift was too large in 13 of the 14 where our defect was charged (mostly O–H), and too small in 15 of the 22 where it was neutral. On 6 shifts between two forms of a guest, mostly in heavily doped or implanted samples, r²SCAN's mean miss was 2.55 eV (89%), with every sign right. Most of that miss is from two shifts in SiO₂ between forms of opposite charge, which it made about 2.5 times too large.", "known_error": "In our tests in r²SCAN, a cell about twice as large moved 35 shifts at 16 charged defects by a mean 0.02 eV (1.5% of their mean size) and at most 0.08, and 12 shifts at 6 neutral ones by a mean 0.04 eV (6%) and at most 0.15, at a deep defect in silicon. A cutoff of 600 eV with harder PAW files for the light elements moved 20 shifts by a mean 0.01 eV (0.7%). Like atoms' core levels in the perfect cells differ by up to 0.04 eV, and mostly by under 0.01, so a shift of under 0.1 eV means little. Searching 61 defects again, with three times the random moves, found a lower state at 7 of their 183 stable charges (4%).", "notes": ["In the search for starts, another spin was too close to this closed shell to tell which is lower.", "With one k-point, atoms that should be alike beside a deep defect in silicon can differ in their places and shifts, and the most shifted of them is the one given. This host's narrow gap probably gives it the same error.", "In our tests on a few gas molecules, the frozen core of this PAW file for S made S 2p shifts about 6% larger than all-electron ΔSCF's in PySCF."], "lines": [{"line": "S 2p", "atom": "S1", "which": "the defect's own S", "neighbours_in_r²SCAN": "3 Ge at 2.42 Å", "Bader_charge_in_r²SCAN_e": -0.74, "against": "the line of S_Ge(0) in the same crystal", "note": "With the hole the lowest empty level lies only 0.15 eV in PBEsol above the highest filled one, at this k-point. So some charge may have fallen towards that hole, or another final state may lie close by, and this shift is less sure. With the hole in the reference the lowest empty level lies only 0.03 eV in PBEsol above the highest filled one, at this k-point. So some charge may have fallen towards that hole, or another final state may lie close by, and this shift is less sure.", "shift_eV": {"r²SCAN": 0.33, "HSE06": 0.33, "PBEsol": 0.26}, "agreement_between_methods": "The three methods agree on the sign. They span 0.07 eV, or 23% of their mean size.", "parts_in_r²SCAN_eV": {"initial_state": 0.26, "screening": 0.07}, "alignment_and_images_included_in_r²SCAN_eV": -0.06, "reference_sites_in_r²SCAN": [{"neighbours": "3 Ge at 2.38 Å", "Bader_charge_e": -0.79}]}, {"line": "Ge 2p", "atom": "Ge5", "which": "the Ge whose bonds the defect changes most, or one of several such, which is on or near a site of its own, 2.4 Å from the nearest part of the defect", "neighbours_in_r²SCAN": "1 S at 2.42 Å and 3 Ge at 2.45 to 2.48 Å", "Bader_charge_in_r²SCAN_e": 0.25, "against": "the line of Ge in the perfect crystal", "note": "With the hole the lowest empty level lies only 0.08 eV in PBEsol above the highest filled one, at this k-point. So some charge may have fallen towards that hole, or another final state may lie close by, and this shift is less sure.", "shift_eV": {"r²SCAN": 0.59, "HSE06": 0.64, "PBEsol": 0.51}, "agreement_between_methods": "The three methods agree on the sign. They span 0.13 eV, or 22% of their mean size.", "parts_in_r²SCAN_eV": {"initial_state": 0.53, "screening": 0.06}, "alignment_and_images_included_in_r²SCAN_eV": -0.05, "reference_sites_in_r²SCAN": [{"neighbours": "4 Ge at 2.45 Å", "Bader_charge_e": 0.0}]}, {"line": "Ge 2p", "atom": "Ge2", "which": "of the Ge at and around the defect, the one with the largest negative initial-state shift, which is on or near a site of its own, 2.0 Å from the nearest part of the defect", "neighbours_in_r²SCAN": "3 Ge at 2.49 to 2.50 Å", "Bader_charge_in_r²SCAN_e": 0.03, "against": "the line of Ge in the perfect crystal", "shift_eV": {"r²SCAN": -0.8, "HSE06": -0.8, "PBEsol": -0.69}, "agreement_between_methods": "The three methods agree on the sign. They span 0.11 eV, or 14% of their mean size.", "parts_in_r²SCAN_eV": {"initial_state": -0.79, "screening": -0.01}, "alignment_and_images_included_in_r²SCAN_eV": -0.05, "reference_sites_in_r²SCAN": [{"neighbours": "4 Ge at 2.45 Å", "Bader_charge_e": 0.0}]}], "structure_in_r²SCAN": {"shape": "One S lies on a 4-fold site of Ge, with 3 Ge at 2.42 Å. A 4-fold site of Ge is empty, 2.58 Å from the S.", "largest_force_eV_per_Å": 0.03, "triplet_above_the_closed_shell_at_this_structure_and_k_point_eV": 0.32, "references": {"S_Ge(0)": "One S lies between the sites, with 3 Ge at 2.38 Å. A 4-fold site of Ge is empty, 1.08 Å from the S."}, "primitive_cell_Å": ["0.0000 2.8289 -2.8289", "-2.8285 -2.8288 0.0000", "0.0000 2.8289 2.8289"], "supercell_matrix": [[3, 6, 3], [3, 0, 3], [3, 0, -3]], "nearest_image_Å": 17}, "run_times": ["r²SCAN relaxation in VASP, with core levels and a triplet's single point, 2 runs (215 to 216 atoms): 1,543 to 1,865 s each on 16 vCPUs (AMD EPYC).", "r²SCAN relaxation of the perfect cell in VASP, with core levels (216 atoms): 403 s on 16 vCPUs (AMD EPYC).", "r²SCAN single point in VASP, and its Bader charges in critic2, 3 runs (215 to 216 atoms): 713 to 897 s each on 16 vCPUs (AMD EPYC, Intel Xeon).", "r²SCAN single points without a core hole and with each, in VASP, from a semilocal warm-up, 5 runs (215 to 216 atoms): 766 to 1,184 s each on 16 vCPUs (AMD EPYC).", "HSE06 single point without a core hole, in VASP, from a semilocal warm-up, 6 runs (215 to 216 atoms): 1,335 to 2,228 s each on 16 vCPUs (AMD EPYC, Intel Xeon).", "HSE06 single point with a core hole, in VASP, from a semilocal warm-up, 5 runs (215 to 216 atoms): 1,590 to 2,347 s each on 16 vCPUs (AMD EPYC, Intel Xeon).", "PBEsol single points without a core hole and with each, in VASP, from a semilocal warm-up, 5 runs (215 to 216 atoms): 333 to 702 s each on 16 vCPUs (AMD EPYC, Intel Xeon).", "PBEsol single point without a core hole, in VASP, from a semilocal warm-up (216 atoms): 180 s on 16 vCPUs (AMD EPYC)."]}